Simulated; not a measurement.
{"formula": "Ag6BrF7", "space_group": "R3", "property": "electric field gradients and quadrupole couplings", "method": {"name": "r²SCAN", "program": "dft", "known_error": "In our tests on 74 crystals, 83 quadrupole couplings of various elements lay typically 10% from the measured ones, and within 25% four times in five, though small ones can be far off."}, "notes": ["The gradients are for atoms at rest. Vzz is the tensor's principal value of largest size. A coupling is the size of eQVzz/h, for the isotope's tabulated quadrupole moment Q (Stone, IAEA, INDC(NDS)-0833, 2021). A site's number counts its element's sites in the structure's order.", "The remaining notes are on the crystal's structure and ground state.", "r²SCAN puts Cu's and Ag's filled d levels too high, so such a compound's gap is typically 1 to 2 eV too narrow, and can close."], "caution": "The crystal's structure or ground state is in some doubt; see the notes after the results.", "structure": {"cell": {"a": 7.049, "c": 15.51}, "sites": [["Ag", "9b", 0.0052, 0.3138, 0], ["Ag", "9b", -0.001, 0.6459, 0.1808], ["Br", "3a", 0, 0, 0.6004], ["F", "3a", 0, 0, 0.9546], ["F", "9b", 0.0153, 0.7559, 0.3605], ["F", "9b", 0.0498, 0.36, 0.8234]], "relaxed_in": "r²SCAN", "starting_structure": "a calculated one from the Alexandria database"}, "values": {"sites": {"Ag1": {"Vzz_1e21_V_per_m2": -5.66, "asymmetry": 0.69}, "Ag2": {"Vzz_1e21_V_per_m2": -3.86, "asymmetry": 0.23}, "Br": {"Vzz_1e21_V_per_m2": -14.3, "asymmetry": 0.0, "Vzz_axis": "along c", "isotope": "79Br", "quadrupole_coupling_size_MHz": 107, "highest_NQR_line_MHz": 53.5}, "F1": {"Vzz_1e21_V_per_m2": -6.18, "asymmetry": 0.0}, "F2": {"Vzz_1e21_V_per_m2": 11.3, "asymmetry": 0.48}, "F3": {"Vzz_1e21_V_per_m2": 3.95, "asymmetry": 0.07}}}, "ground_state": {"method": "r²SCAN", "program": "dft", "energy_above_hull_meV_per_atom": 43, "magnetic_order": "none"}, "notes_on_the_results": {"notes": ["By Löwdin's projections, Br's p orbital along the axis of Vzz holds 1.82 electrons, and the two across it 1.72 each on average. These counts move charge from anions to cations, so they compare only between sites with like neighbours, and to about 0.03 electron. In our tests an imbalance of under 0.2 electron followed the gradient poorly.", "The remaining notes are on the crystal's structure and ground state.", "Started from a learned potential's guess instead, DFT relaxes the crystal into another form, with space group P1 and 16.29 Å³ per atom, which is 10 meV per atom lower, and which the energy above the hull doesn't count."]}, "run_times": {"this_property": ["r²SCAN single point with electric field gradients (14 atoms, 162 k-points): 24 s on 4 vCPUs (Intel Xeon).", "r²SCAN single point (14 atoms, 162 k-points): 20 s on 4 vCPUs (AMD EPYC).", "Together these used 2.9 vCPU-minutes."]}}